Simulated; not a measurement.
{"formula": "KDy(C2O4)(SO4)·H2O", "space_group": "P2_1/c", "property": "relaxed structure and formation energy", "method": {"name": "r²SCAN+rVV10", "program": "our DFT code", "known_error": "On molecular and organic crystals with hydrogen in our tests, none with a Hubbard U, it put 14 formation energies 0.1 eV per atom below their measured enthalpies, and made volumes 5% too small, on average. Its competing phases and elements may have used any of our builds. Put on one zero, their energies agreed within 0.13 meV per atom in nine of ten, but about one magnetic run in fifty ended in another state."}, "notes": ["The hull is built from a list of measured and predicted phases of these elements, in the same method. Most of those were relaxed by a learned potential and then loosely by DFT, which in a few left the potential's cell as it was.", "A label such as H1 counts that element's sites, in the structure's order.", "Our list of phases has no other structure of this formula, so none was compared.", "Dy is calculated as trivalent, with its 4f electrons held in the core, so their moment and levels are left out. Its PAW file is pslibrary's, regenerated with an added f projector that was set by agreement with VASP.", "Holding 4f in the core leaves false steps in formation energy from one lanthanide to the next. In our tests against measurement, and relative to La₂O₃, the sesquioxides in plain r²SCAN are bound too weakly by 0.4 eV for each Pr, 0.25 for Nd and 0.1 for Sm, and too strongly by up to 0.1 for Tb to Er and 0.2 for Tm. Gd's and Lu's, with 4f in the valence, are 0.15 and 0.2 too weak on that scale. The steps are smaller in alloys. The energy above the hull mostly cancels these steps. A frozen 4f shell overstates the lanthanides' contraction. In our r²SCAN tests against measured cells, insulators' volumes were typically 2% too large with Pr or Nd and 1 to 2% too small with Dy to Tm, against 0.5% too large with Y, La or Lu.", "The gap in r²SCAN+rVV10 is usually too narrow, but the 4f levels that are left out, above all Pr's and Tb's, can really lie inside a wide gap, and make the real one narrower still."], "caution": "Some of these results are doubtful; see the notes after them.", "values": {"formation_energy_eV_per_atom": -1.936, "energy_above_hull_meV_per_atom": 14, "band_gap_eV": 3.76, "gap_is_direct": true, "least_direct_gap_eV": 3.76, "density_g_per_cm3": 3.68, "volume_Å3_per_atom": 11.39, "magnetic_order_without_4f_moments": "none", "dimensions_of_bonding": 3, "is_polar": false, "nearest_neighbours_Å": {"H–O": 0.98, "C–O": 1.25, "S–O": 1.47, "Dy–O": 2.28, "K–O": 2.72}, "neighbours": {"K": "10 O at 2.72 to 3.46 Å [2 more O at 3.72 to 3.76 Å]", "Dy": "8 O at 2.28 to 2.40 Å", "H1": "1 O at 0.98 Å, facing 1 O at 1.82 Å (O–H···O 156°)", "H2": "1 O at 0.98 Å, facing 1 O at 1.72 Å (O–H···O 168°)", "C1 and C2": "2 O at 1.25 to 1.26 Å (126° apart) and 1 C at 1.53 Å", "S": "4 O (1 at 1.47, 2 at 1.48 and 1 at 1.49 Å)", "O1": "1 S at 1.48 Å and 1 Dy at 2.31 Å", "O2": "2 H at 0.98 Å (105° apart), 1 Dy at 2.33 Å and 1 K at 2.87 Å", "O3 and O8": "1 C at 1.26 Å, 1 Dy at 2.39 Å and 1 K at 2.72 to 2.90 Å", "O4": "1 S at 1.49 Å, 1 Dy at 2.28 Å and 1 K at 2.94 Å", "O5 and O7": "1 C at 1.25 Å, 1 Dy at 2.37 to 2.40 Å and 2 K at 2.87 to 3.12 Å", "O6": "1 S at 1.47 Å and 1 K at 2.72 Å", "O9": "1 S at 1.48 Å, 1 Dy at 2.31 Å and 1 K at 3.46 Å"}, "shortest_distances_of_other_pairs_Å": {"K–C": 3.11, "K–S": 3.69, "K–Dy": 3.85}, "lowest_mixture_of_other_formulas": [{"formula": "Dy2(SO4)3·8H2O", "space_group": "C2/c", "share_of_atoms": 0.285, "formation_energy_eV_per_atom": -1.638}, {"formula": "KDy(CO3)2", "space_group": "C2/c", "share_of_atoms": 0.278, "formation_energy_eV_per_atom": -2.377, "structure_is_from": "the Materials Project"}, {"formula": "KDy(SO4)2", "space_group": "P-1", "share_of_atoms": 0.25, "formation_energy_eV_per_atom": -2.336, "structure_is_by_analogy": true}, {"formula": "KHCO3", "space_group": "P-1", "share_of_atoms": 0.083, "formation_energy_eV_per_atom": -1.664, "structure_is_from": "the Materials Project"}, {"formula": "CO2", "space_group": "Pa-3", "share_of_atoms": 0.073, "formation_energy_eV_per_atom": -1.384, "structure_is_from": "the Materials Project"}, {"formula": "C", "share_of_atoms": 0.031}], "energy_above_that_mixture_meV_per_atom": 14}, "measured": ["The calculation began from the structure of COD 7001186 (Liu et al., Dalton Transactions, 2009, doi:10.1039/b819935c).", "Measured: volume 12.27 Å³/atom (273 K, diffraction)."], "structure": {"cell": {"a": 6.498, "b": 8.449, "c": 14.422, "beta": 112.99}, "sites": [["K", "4e", 0.0373, 0.1515, 0.3027], ["Dy", "4e", 0.3305, 0.2441, 0.5858], ["H", "4e", 0.0345, 0.0366, 0.9213], ["H", "4e", 0.2695, 0.4666, 0.4172], ["C", "4e", 0.3658, 0.5333, 0.733], ["C", "4e", 0.4114, 0.0377, 0.7791], ["S", "4e", 0.2636, 0.6655, 0.0273], ["O", "4e", 0.0531, 0.7426, 0.9611], ["O", "4e", 0.1767, 0.093, 0.945], ["O", "4e", 0.2168, 0.052, 0.1707], ["O", "4e", 0.2467, 0.0069, 0.5033], ["O", "4e", 0.2627, 0.1279, 0.723], ["O", "4e", 0.3024, 0.6888, 0.1336], ["O", "4e", 0.348, 0.609, 0.804], ["O", "4e", 0.3943, 0.5538, 0.345], ["O", "4e", 0.4502, 0.7365, 0.0073]], "relaxed_in": "r²SCAN+rVV10", "before_relaxation": {"source": "a measured one from the Crystallography Open Database", "space_group": "P2_1/c", "cell": {"a": 6.601, "b": 8.619, "c": 14.995, "beta": 112.99}, "sites": [["K", "4e", 0.0328, 0.1566, 0.3019], ["Dy", "4e", 0.3332, 0.2403, 0.5878], ["H", "4e", 0.0453, 0.1048, 0.9215], ["H", "4e", 0.2105, 0.5024, 0.4669], ["C", "4e", 0.3633, 0.5303, 0.7323], ["C", "4e", 0.4132, 0.0347, 0.7797], ["S", "4e", 0.2594, 0.6643, 0.0238], ["O", "4e", 0.0487, 0.7366, 0.9589], ["O", "4e", 0.1837, 0.0914, 0.9486], ["O", "4e", 0.218, 0.0552, 0.1725], ["O", "4e", 0.2478, 0.0063, 0.5029], ["O", "4e", 0.2676, 0.1237, 0.7243], ["O", "4e", 0.2967, 0.6895, 0.127], ["O", "4e", 0.3461, 0.6083, 0.8011], ["O", "4e", 0.3958, 0.5565, 0.3438], ["O", "4e", 0.4402, 0.7363, 0.0016]]}}, "notes_on_the_results": {"notes": ["DFT reaches this structure both by itself and after a learned potential has taken the relaxation's first steps. No distortion of lower symmetry was looked for, except any that an order of spins or orbitals brings, so the crystal may be unstable against one.", "Its volume ends 7% smaller than in the measured structure from which it began.", "Through its 8 O, Dy shares corners with 3 S. Through its 4 O, S shares corners with 3 Dy. That count leaves out K and C.", "The formation energy is relative to bcc K, hcp Dy (taken without spin, though weak 5d moments would lower that metal by about 20 meV per atom in r²SCAN with 4f frozen), H₂ molecules, graphite, orthorhombic S₈ and O₂ molecules.", "The relaxed crystal is itself among the listed phases, one from the Materials Project, and the Materials Project or the COD lists a sample in its space group.", "No moments survive from a start with parallel spins.", "The band gap is direct, at Γ."]}, "run_times": {"relaxation_and_ground_state": ["The learned potential PET-OMat, first guess at the structure, which DFT may not use (64 atoms): 25 s on 4 vCPUs (AMD EPYC).", "Our DFT code, r²SCAN+rVV10 single point, 3 runs (64 atoms): from 18 s (12 k-points, spin-polarised) to 19 s (60 k-points) on 16 vCPUs (AMD EPYC), summing to 56 s.", "Our DFT code, r²SCAN+rVV10 relaxation, 2 runs (64 atoms): 28 s (18 k-points, 8 steps) and 35 s (12 k-points, 9 steps) on 16 vCPUs.", "Our DFT code, r²SCAN+rVV10 single point with band energies, 2 runs (64 atoms, 18 k-points): 14 s (bands at 5 k-points) and 32 s (bands at 42 k-points) on 16 vCPUs.", "Together these used 46 vCPU-minutes."]}}